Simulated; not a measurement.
{"formula": "BaSr2CaPt", "space_group": "P4/mmm", "property": "plasma frequency and Fermi velocity", "method": {"name": "r²SCAN", "program": "The DFT code and BoltzTraP2 26.3.1", "known_error": "In our tests on 28 metals, its plasma frequencies missed the measured ones by 13% in the median and were mostly too high, most of all in the magnets Fe and FeSn, at 1.7 and 2.6 times the measured."}, "notes": ["BoltzTraP2 interpolated the bands from 100 irreducible k-points. The sums over the Fermi surface are at 300 K, without spin–orbit coupling. The plasma frequency is Drude's, unscreened. All electrons are taken to have one mean free path λ, which isn't calculated. Correlations that make electrons heavier are left out."], "values": {"plasma_frequency_eV": 2.79, "rms_fermi_velocity_1e5_m_per_s": 4.57, "resistivity_times_mean_free_path_1e-16_ohm_m2": 30.7, "lowest_plasma_frequency_eV": 2.73, "highest_plasma_frequency_eV": 2.92, "resistivity_times_mean_free_path_along_best_axis_1e-16_ohm_m2": 27.2, "resistivity_times_mean_free_path_along_worst_axis_1e-16_ohm_m2": 32.7}, "structure": {"cell": {"a": 6.045, "c": 6.191}, "sites": [["Ba", "1a", 0, 0, 0], ["Sr", "2e", 0, 0.5, 0.5], ["Ca", "1c", 0.5, 0.5, 0], ["Pt", "1b", 0, 0, 0.5]], "relaxed_in": "r²SCAN", "starting_structure": "a calculated one from the Alexandria database"}, "ground_state": {"method": "r²SCAN", "program": "dft", "energy_above_hull_meV_per_atom": 67, "magnetic_order": "none"}, "notes_on_the_results": {"notes": ["The plasma frequency is 2.73 eV in the ab plane and 2.92 along c, with a root mean square of 2.79. On their own k-mesh, these sums have 0.65 states per eV and atom at the Fermi level.", "The resistivity times λ is 32.7 × 10⁻¹⁶ Ω m² in the ab plane and 27.2 along c, with a harmonic mean of 30.7."]}, "run_times": {"this_property": ["r²SCAN single point with band energies, 2 runs (5 atoms, 200 k-points): 15 s (bands at 45 k-points) and 18 s (bands at 100 k-points) on 4 vCPUs (Intel Xeon).", "r²SCAN single point with band energies (5 atoms, 200 k-points, bands at 320 k-points): 14 s on 16 vCPUs (AMD EPYC).", "BoltzTraP2, band interpolation and Boltzmann transport, 2 runs (5 atoms): 3 s (5 bands, 45 irreducible k-points) and 3 s (6 bands, 100 irreducible k-points) on 4 vCPUs (AMD EPYC).", "Together these used 6.3 vCPU-minutes."]}}